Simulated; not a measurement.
{"material": "Al(111) on TaSi₂(11−21) (C40 structure)", "family": "metal films on silicides and a germanide", "design": {"metal": "Al(111)", "substrate": "TaSi2(11-21)"}, "interface": "Al(111) on TaSi₂(11−21) (C40 structure)", "metal_structure": "fcc", "model": "A clean film on a clean face, at 0 K. It is strained to a common cell with at least six of its atoms to a layer, and never to a smaller one or a multiple of that, even where the two lattices match, so it usually meets the face at many different sites. The work of adhesion is the work to part them, or twice the metal's surface energy if that is less. The contact angle follows from it by the Young–Dupré equation.", "method": "r²SCAN+rVV10 with PAW at 450 eV, in the DFT code. The learned potential PET-MAD searched for the face's reconstruction and the film's placing, and DFT relaxed the lowest that it found, with the ceramic's lower half held and the film's outer layers rigid. There is no dipole correction. Each material's crystal and surface energy, and an insulator's band edges, were calculated once beforehand, and aren't among this design's timed runs.", "check_against_measurements": {"summary": "No measurement of wetting was found for these crystals, so the values are unchecked. On insulating oxides and halides, the same method's changes were 0.73 J/m² off, against 0.84 for predicting none.", "properties": {}}, "known_limit": "The work to part is the strained film's, while the metal's surface energy is the unstrained one. The contact angle, the cap on the work of adhesion and any interface energy therefore mix the two, and may be biased where the strain changes the film's area by over 5%, as it does in this cell. The size of that bias wasn't calculated.", "work_of_adhesion_J_per_m2": 2.06, "work_to_part_J_per_m2": 2.64, "work_to_part_before_sides_relax_J_per_m2": 2.97, "work_to_part_by_PET_MAD_J_per_m2": 2.43, "given_back_as_sides_relax_J_per_m2": {"film": 0.15, "ceramic": 0.18}, "contact_angle_degrees": 0, "metal_surface_energy_J_per_m2": 1.03, "ceramic_surface_energy_mean_of_both_faces_J_per_m2": 2.35, "first_layer_above_highest_ceramic_atom_angstrom": 1.94, "first_layer_to_nearest_ceramic_atom": {"Al–Si": {"least_angstrom": 2.54, "mean_angstrom": 2.7, "film_atoms": 9, "film_atoms_near_the_least": 8, "near_means_within_angstrom": 0.35}, "Al–Ta": {"least_angstrom": 2.75, "mean_angstrom": 2.99, "film_atoms": 9, "film_atoms_near_the_least": 7, "near_means_within_angstrom": 0.35}}, "in_the_top_angstrom_of_a_cell_of_the_bare_face": "6 Si and 3 Ta", "area_angstrom2": 57.6, "film_principal_strains": [-0.0244, -0.0482], "angle_as_laid_between_film_shortest_in_plane_bond_and_face_shortest_repeat_degrees": 0.0, "k_mesh": [4, 4, 1], "crystals": ["TaSi₂ is indexed in P6422, with a = 4.767 Å, c = 6.556 Å, as DFT relaxed it. It started from the Crystallography Open Database's entry 1532207, which PET-MAD relaxed first."], "structure_relaxed_by_PET_MAD": {"cell_angstrom": [[3.901, 7.105, 0.0], [-8.105, 0.0, 0.0], [0.0, 0.0, 27.594]], "elements": ["Si", "Ta", "Si", "Ta", "Si", "Si", "Si", "Ta", "Si", "Si", "Ta", "Si", "Ta", "Si", "Si", "Si", "Ta", "Si", "Si", "Ta", "Si", "Ta", "Si", "Si", "Si", "Ta", "Si", "Si", "Ta", "Si", "Ta", "Si", "Si", "Si", "Ta", "Si", "Al", "Al", "Al", "Al", "Al", "Al", "Al", "Al", "Al", "Al", "Al", "Al", "Al", "Al", "Al", "Al", "Al", "Al", "Al", "Al", "Al", "Al", "Al", "Al", "Al", "Al", "Al", "Al", "Al", "Al", "Al", "Al", "Al", "Al", "Al", "Al"], "positions_angstrom": [[-1.431, 4.74, 5.5], [0.03, 2.428, 5.718], [-6.653, 0.162, 5.658], [1.06, 5.326, 5.982], [-4.109, 0.518, 5.812], [-5.607, 3.129, 5.872], [-2.431, 2.537, 6.167], [-3.832, 4.926, 6.389], [-1.007, 0.098, 6.205], [-6.672, 1.582, 7.733], [-1.391, 6.362, 7.795], [-0.016, 4.035, 7.862], [-4.177, 2.273, 8.046], [1.133, 6.946, 8.087], [2.431, 4.708, 8.165], [-3.903, 6.522, 8.469], [-1.067, 1.767, 8.523], [-2.434, 4.117, 8.577], [0.009, 5.566, 9.973], [1.402, 3.21, 10.011], [-5.284, 0.9, 10.04], [2.472, 6.25, 10.408], [-4.207, 3.814, 10.376], [-2.871, 1.553, 10.387], [-1.105, 3.383, 10.709], [-2.471, 5.729, 10.749], [0.37, 0.973, 10.783], [-5.27, 2.359, 12.151], [-3.919, 0.076, 12.305], [1.348, 4.905, 12.289], [-2.878, 3.121, 12.609], [-4.251, 5.482, 12.591], [-1.422, 0.762, 12.572], [-6.487, 0.282, 12.913], [0.368, 2.613, 12.909], [-1.051, 4.872, 12.991], [-9.342, 6.507, 15.026], [-4.038, 6.504, 14.995], [-6.84, 11.28, 15.124], [-6.67, 6.474, 14.74], [-1.428, 11.074, 14.305], [-8.091, 8.839, 14.839], [-4.01, 11.22, 15.238], [-2.684, 8.851, 15.226], [-5.427, 8.912, 15.009], [-9.44, 8.035, 17.432], [-4.074, 8.03, 17.431], [-10.778, 5.681, 17.436], [-6.766, 8.038, 17.261], [-5.372, 5.661, 17.341], [-8.181, 10.403, 17.381], [-8.049, 5.703, 17.423], [-2.742, 10.412, 17.489], [-5.475, 10.417, 17.406], [-1.395, 9.619, 19.791], [-4.097, 9.619, 19.791], [-2.695, 7.251, 19.791], [-6.798, 9.619, 19.791], [-5.397, 7.251, 19.791], [-3.995, 4.883, 19.791], [-8.099, 7.251, 19.791], [-6.697, 4.883, 19.791], [-9.399, 4.883, 19.791], [-9.433, 6.462, 22.094], [-4.029, 6.462, 22.094], [-6.832, 11.198, 22.094], [-6.731, 6.462, 22.094], [-1.429, 11.198, 22.094], [-8.132, 8.83, 22.094], [-4.13, 11.198, 22.094], [-2.729, 8.83, 22.094], [-5.431, 8.83, 22.094]]}, "structure_relaxed_by_DFT": {"cell_angstrom": [[3.901, 7.105, 0.0], [-8.105, 0.0, 0.0], [0.0, 0.0, 27.594]], "elements": ["Si", "Ta", "Si", "Ta", "Si", "Si", "Si", "Ta", "Si", "Si", "Ta", "Si", "Ta", "Si", "Si", "Si", "Ta", "Si", "Si", "Ta", "Si", "Ta", "Si", "Si", "Si", "Ta", "Si", "Si", "Ta", "Si", "Ta", "Si", "Si", "Si", "Ta", "Si", "Al", "Al", "Al", "Al", "Al", "Al", "Al", "Al", "Al", "Al", "Al", "Al", "Al", "Al", "Al", "Al", "Al", "Al", "Al", "Al", "Al", "Al", "Al", "Al", "Al", "Al", "Al", "Al", "Al", "Al", "Al", "Al", "Al", "Al", "Al", "Al"], "positions_angstrom": [[-1.431, 4.74, 5.5], [0.03, 2.428, 5.718], [-6.653, 0.162, 5.658], [1.06, 5.326, 5.982], [-4.109, 0.518, 5.812], [-5.607, 3.129, 5.872], [-2.431, 2.537, 6.167], [-3.832, 4.926, 6.389], [-1.007, 0.098, 6.205], [-6.672, 1.582, 7.733], [-1.391, 6.362, 7.795], [-0.016, 4.035, 7.862], [-4.177, 2.273, 8.046], [1.133, 6.946, 8.087], [2.431, 4.708, 8.165], [-3.903, 6.522, 8.469], [-1.067, 1.767, 8.523], [-2.434, 4.117, 8.577], [0.015, 5.561, 9.984], [1.414, 3.22, 10.037], [-5.271, 0.892, 10.042], [2.486, 6.244, 10.429], [-4.191, 3.819, 10.39], [-2.85, 1.552, 10.404], [-1.095, 3.377, 10.705], [-2.453, 5.722, 10.776], [0.376, 0.964, 10.795], [-5.259, 2.359, 12.173], [-3.903, 0.072, 12.296], [1.372, 4.904, 12.336], [-2.84, 3.113, 12.615], [-4.239, 5.484, 12.618], [-1.4, 0.733, 12.648], [-6.458, 0.302, 12.934], [0.379, 2.619, 12.9], [-1.026, 4.871, 13.026], [-9.328, 6.51, 15.035], [-4.016, 6.509, 15.024], [-6.821, 11.292, 15.146], [-6.658, 6.479, 14.766], [-1.419, 11.087, 14.352], [-8.076, 8.835, 14.846], [-4.033, 11.226, 15.263], [-2.674, 8.858, 15.243], [-5.417, 8.932, 15.051], [-9.445, 8.044, 17.465], [-4.073, 8.036, 17.455], [-10.778, 5.689, 17.455], [-6.769, 8.049, 17.327], [-5.377, 5.672, 17.356], [-8.192, 10.417, 17.393], [-8.059, 5.709, 17.47], [-2.744, 10.427, 17.509], [-5.482, 10.43, 17.441], [-1.408, 9.619, 19.804], [-4.109, 9.619, 19.804], [-2.708, 7.251, 19.804], [-6.811, 9.619, 19.804], [-5.41, 7.251, 19.804], [-4.008, 4.882, 19.804], [-8.111, 7.251, 19.804], [-6.71, 4.882, 19.804], [-9.412, 4.882, 19.804], [-9.445, 6.461, 22.108], [-4.042, 6.461, 22.108], [-6.845, 11.198, 22.108], [-6.744, 6.461, 22.108], [-1.441, 11.198, 22.108], [-8.145, 8.83, 22.108], [-4.143, 11.198, 22.108], [-2.742, 8.83, 22.108], [-5.443, 8.83, 22.108]]}, "work_of_adhesion_is_capped": "The calculated work to part is larger than the metal's own work of cohesion, so the work of adhesion is the latter. The work to part is the interface's, and a margin of under about 0.1 J/m² doesn't settle which would break first.", "run_times": ["search of a film's placings with PET-MAD (72 atoms): 63 s on 16 vCPUs (Intel Xeon).", "r²SCAN+rVV10 relaxation of a slab, 5 runs (36 to 72 atoms): 28 to 120 s each on 16 vCPUs (AMD EPYC, Intel Xeon)."]}